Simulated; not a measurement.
{"fragment": "O", "formula": "O", "covered_by": "O*, 9 in the cell, or 5.9 a nm²", "face": "TaSi₂(10-12)", "about": "Part of a network of reactions for the thermal atomic layer deposition of TaSi2 on itself. The slab was cut from the crystal at rev-vdW-DF2's lattice (a = 4.800, c = 6.586 Å), and is 7.6 Å thick, with its lowest 52% of atoms held and Si outermost. In rev-vdW-DF2 it had the lowest surface energy of 24 endings of 6 low-index faces that aren't polar, each in its smallest cell, at chemical potentials midway between those of the film's equilibria with its two neighbouring solids. In rev-vdW-DF2's tests of this slab with Cl, CO and an adatom, a finer k-mesh than the energies' moved an energy of adsorption by up to 0.009 eV (0.6%), a wider cell (where the site was the same) by 0.01 eV (0.7%), and more held layers by 0.06 eV (3.8%), where the percentages are of those energies' mean size.", "method": "Plane-wave PAW DFT in our DFT code. rev-vdW-DF2 made the structures and vibrations, from starts that learned potentials proposed, and r²SCAN+rVV10, optB88-vdW and RPBE are single points on those structures. optB88-vdW is close kin to rev-vdW-DF2, so their agreement shows little. RPBE has no dispersion, so it binds large fragments too weakly, to the slab and to each other. A star marks what is adsorbed. Energies are electronic, with no zero-point energy unless they say so. PET-MAD ran with D3 dispersion. The slab is Ta27Si60, with its lowest 45 atoms held, in a cell of 1.53 nm² by 22.5 Å, with a dipole correction. Its k-mesh is 2×2 shifted for structures and 3×3 shifted for energies, which are extrapolated from a Gaussian smearing of 0.2 eV. Each energy had a search for lower electronic states. rev-vdW-DF2's also tested for a magnet, and the other methods have spin only where it found one. In a bond or a structure the slab's atoms are marked (s) and the layer's (l), and z is from the slab's highest atom under the layer alone. Atoms count as bonded within 1.22 times the sum of their covalent radii plus 0.1 Å, and hollows of different stacking aren't told apart. Wavenumbers are with the slab held still, so by the reduced mass the stretch of a bond to one of its atoms is too low, by up to about half where that atom is much the lighter. The layer is held still too, so the stretch of a heavy atom's bond to one of its light atoms can be several times too low. The layer's copies are spectators, and whatever the equation names is added to them. Every structure has that same count, which stay whole on the slab but are arranged anew, and its energy is taken against the layer alone, as its own search arranged it, which needn't be the lowest way. What is added can squeeze the spectators into the rest of a small cell, which can cost more than on a wide face at this coverage. Only a metal atom that is added, bare or in a complex, may bond to spectators, and not if one of its ligands is their like. Any other bond to one counts as another species, and so as another step. Whether such a layer would form, or last at a process's temperature, isn't tested here.", "the_layer_alone_in_rev-vdW-DF2": {"copies_by_their_bonds": {"O to 1 Si and 2 Ta": 4, "O to 2 Si": 3, "O to 2 Si and 1 Ta": 2}, "it_rebuilds_the_face": "It moves atoms of the slab by up to about 1.0 Å."}, "known_errors": ["Against 9 binding energies of H, O and small molecules on Ru, Rh and Ir, derived from measurements, the mean absolute error was 0.33 eV (29% of the mean size) in rev-vdW-DF2, 0.49 (43%) in r²SCAN+rVV10, 0.33 (29%) in optB88-vdW and 0.29 (25%) in RPBE. In rev-vdW-DF2, all of them were too strong. RPBE's error is mostly that of NH₃ and two alkanes, which it binds too weakly or not at all. In rev-vdW-DF2, 7 differences between them of over 0.2 eV (0.61 on average) were 25% off, and 100% had the right sign. So rev-vdW-DF2 missed our pass mark (0.2 eV and 25%, with differences under 50% off and 85% right in sign). Trends between faces are barely tested. No measured case had a halogen, a precursor or a large ligand, or was on Mo or a compound.", "That check is of clean faces. Among spectators only two values were checked, water's binding among O on Ru and CO's barrier to burning among O on Rh (with 0.44 of a layer, against the measured 0.5), and the mean absolute error was 0.18 eV (20% of the mean size) in rev-vdW-DF2, 0.33 (37%) in r²SCAN+rVV10, 0.18 (21%) in optB88-vdW and 0.27 (30%) in RPBE. These are too few for a pass.", "A lower arrangement may exist. A fragment that is no step's reactant has seldom had such a start.", "Of 161 random states and tops on covered faces, a search twice as long from another seed found one lower by over 0.1 eV for 29 (18%), by 1.12 eV at most, and only a higher one for 25. It found one for 1 of the 2 that had none.", "In 14 random cases with no spin in the narrower cells, VASP's r²SCAN+rVV10 gave the saddles' heights over their two ends within 0.008 eV of this program's on average (1.0% of their mean size), and 0.04 eV at worst."], "search": "The learned potential PET-MAD relaxed 118 starts, and then 64 changes to the lowest. Another learned potential relaxed the lowest again. DFT relaxed 2 of the proposed structures.", "reaction": "H2O(g) → O* + H2(g)", "its_energy_eV": {"covered": {"rev-vdW-DF2": -1.74, "r²SCAN+rVV10": -1.98, "optB88-vdW": -1.89, "RPBE": -1.26, "range": "0.72 eV, 42% of their mean size (0.24 eV without RPBE)", "signs": "agree"}, "clean": {"rev-vdW-DF2": -1.49, "r²SCAN+rVV10": -1.51, "optB88-vdW": -1.65, "RPBE": -1.01}}, "rise_from_the_clean_face_eV": {"rev-vdW-DF2": -0.25, "r²SCAN+rVV10": -0.48, "optB88-vdW": -0.24, "RPBE": -0.25, "range": "0.24 eV, 79% of their mean size (0.24 eV without RPBE)", "signs": "agree"}, "in_rev-vdW-DF2": {"bonded": "O to 2 Si", "bonded_on_the_clean_face": "O to 1 Si and 2 Ta", "bonds_to_the_slab_Å": {"O1–Si(s)": [1.65, 1.7]}, "bader_charge_e": -1.6, "work_function_eV": {"the_layer_alone": 4.9, "with_it": 5.06}, "wavenumbers_cm-1": "280 466 777", "to_the_nearest_spectators_Å": ["O1–O(l) 2.47", "O1–O(l) 2.58", "O1–O(l) 2.82"], "structure_Å": "O1 0.00 0.00 0.18; Si(s) -1.16 0.72 -0.83; Si(s) 1.39 -0.70 -0.37; O(l) -2.39 -0.39 -0.32; O(l) 2.31 0.65 -0.77; O(l) 2.33 -1.48 0.77"}, "notes_on_the_results": {"doubts": ["O*, with the layer, moves an atom of the slab by about 1.04 Å, so it doesn't simply lie on the face as that was cut.", "O* on the clean face moves an atom of the slab by 0.77 Å, so it doesn't simply lie on the face as that was cut."]}, "run_times": ["a search for a fragment's layers with the learned potential PET-MAD (120 atoms): 5,534 s on 16 vCPUs (AMD EPYC).", "anneals by molecular dynamics, and relaxations with a learned potential, and not DFT (96 atoms): 139 s on one shared H100.", "relaxations with a learned potential, and not DFT, 2 runs (96 to 97 atoms): 1 to 2 s each on one shared H100.", "rev-vdW-DF2 relaxation of a slab in our DFT code, 7 runs (96 to 97 atoms): 99 to 303 s each on 16 vCPUs (AMD EPYC, Intel Xeon).", "rev-vdW-DF2 single point on a slab in our DFT code, with a search for lower electronic states, 3 runs (96 to 97 atoms): 33 to 371 s each on 16 vCPUs (AMD EPYC).", "a search for a fragment's poses with the learned potential PET-MAD (88 atoms): 67 s on 16 vCPUs (AMD EPYC).", "a search for a fragment's poses among spectators with the learned potential PET-MAD (97 atoms): 452 s on 16 vCPUs (AMD EPYC).", "r²SCAN+rVV10 single point on a slab in our DFT code, with a search for lower electronic states, 2 runs (96 to 97 atoms): 175 to 276 s each on 16 vCPUs (AMD EPYC).", "optB88-vdW single point on a slab in our DFT code, with a search for lower electronic states, 2 runs (96 to 97 atoms): 69 to 77 s each on 16 vCPUs (AMD EPYC).", "RPBE single point on a slab in our DFT code, with a search for lower electronic states, 2 runs (96 to 97 atoms): 53 to 69 s each on 16 vCPUs (AMD EPYC).", "rev-vdW-DF2 force constants of an adsorbate by finite differences in our DFT code (97 atoms): 340 s on 16 vCPUs (Intel Xeon)."]}